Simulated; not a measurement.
{"material": "amorphous P₀.₆Zr₀.₄O₂.₃ on monolayer WS₂", "family": "amorphous insulators on monolayer channels", "design": {"channel": "WS2", "host": "P", "guest": "Zr", "share": 0.4, "nitrogen": 0}, "what": "band alignment of amorphous P₀.₆Zr₀.₄O₂.₃ and monolayer WS₂, as the mean of 16 stacks", "method": "A stack is periodic, with one perfect trigonal prismatic sheet of 12 formula units between the two faces of a film of the insulator. The film was melted and quenched alone by the learned potential PET-MAD, with every mass set to 25 u, and four hydrogens on each face, which extra anions balance (two H₂O in an oxide). Restraints kept it within 21 Å, the anions apart, and each hydrogen on an anion near its face. That potential, with D3's dispersion, laid the sheet on the film and set the stack's height. Then r²SCAN+rVV10 relaxed its atoms for up to about eight steps at Γ, and r²SCAN at one other k-point lined up the sheet and the film's middle by the potentials at their atoms. The insulator's edges are medians over 6 cells of the glass alone, which PET-MAD quenched and r²SCAN relaxed. They are from PBE0 with 1/ε∞ of exact exchange, in one snapshot of PET-MAD's zero-point and 300 K vibrations. The sheet is cut from the 2H crystal, as r²SCAN+rVV10 relaxes that. Its edges are the free sheet's in HSE06, each moved as spin–orbit coupling moves r²SCAN's. The code is our DFT code, but for the crystal, the spin–orbit shifts and the glass's ε∞, which are VASP's. The optical permittivity is from r²SCAN in VASP.", "check_against_measurements": {"summary": "This method failed its check, against 20 barriers for holes by photoemission on MoS₂ and WS₂ of one or more layers. A change of insulator was 1.31 eV off (root mean square), where 0.5 was allowed and predicting no change gives 1.28. The values were 1.0 eV off, and the worst, one each of TiO₂ and ZnO, 2.5 eV. Three changes of channel on silica were 0.95 eV off, against 0.57. Six conduction edges by internal photoemission were from 0.4 eV too low to 1.4 eV too high. These figures are from before hydrogen was tethered to the anions in the melt. The channel's gap, which the barrier for electrons subtracts, is unchecked, as are the density, the permittivity and the bonds.", "properties": {}}, "caveats": ["The barriers rest on the dipoles of the film's faces, which the potential and the assumed amount of hydrogen set, and the standard errors leave that out. The potential feels no long-range field, and nothing keeps a film unpolarised. So a stack's barriers are for the film's middle, between faces whose own can differ by 2 eV. An insulator that is grown on a sheet may meet it quite differently, and its screening of the sheet's gap isn't included.", "A stack has a gap if r²SCAN gives it over 0.3 eV at its one k-point. The others are averaged in, and the mean is unsound if they are the majority.", "By our own rule, a cell is partly crystallised if its cations' strongest Bragg peak is over half a perfect crystal's. Glassy ones have 0.15 to 0.4 of it, and some lie between.", "The hybrid's gaps of these glasses can miss those of real films by about 2 eV either way. Silica's is 9.9 eV against a measured 8.9 (Afanas'ev and Stesmans, 2000).", "The quick quench leaves defects in some films, such as molecules of water, or silicon with under four anions."], "percent_of_stacks_with_a_gap": 100.0, "channel_gap_ev": 2.09, "values": {"electron_barrier_ev": 1.381, "hole_barrier_ev": 4.11, "insulator_gap_ev": 7.58, "density_g_cm3": 3.006, "optical_permittivity": 2.72}, "standard_errors_of_sampling": {"electron_barrier_ev": 0.167, "hole_barrier_ev": 0.161, "insulator_gap_ev": 0.137, "density_g_cm3": 0.04, "optical_permittivity": 0.036}, "standard_deviation_between_stacks_ev": 0.567, "with_the_glass_edges_from": {"r2scan": {"electron_barrier_ev": 0.342, "hole_barrier_ev": 2.311}, "hse06": {"electron_barrier_ev": 0.708, "hole_barrier_ev": 3.131}, "dielectric_dependent_pbe0_at_rest": {"electron_barrier_ev": 1.529, "hole_barrier_ev": 4.343}}, "partly_crystallised_but_counted_with_the_rest": {"stacks": "0 of 16", "cells_of_the_glass": "0 of 6"}, "estimate_for_four_sheets": {"how": "No such stack was calculated. Four free sheets' edges are placed by the potentials at their outermost sheet's atoms, in the monolayer's line-up. They are from a 6×6 k-mesh, which can widen the gap by about 0.1 eV.", "electron_barrier_ev": 1.416, "hole_barrier_ev": 4.491, "channel_gap_ev": 1.674}, "definitions": "The barrier for holes is the channel's valence edge less the insulator's, and that for electrons is the insulator's conduction edge less the channel's. By our own rule, the glass's valence edge passes over one filled level for every 20 anions, which in oxides usually puts it 0.2 to 0.7 eV under the highest, and with nitrogen can put it further. Its conduction edge passes over up to as many empty levels that are spread over fewer than ten atoms.", "run_times": ["r²SCAN and HSE06 on the channel in our DFT code, 2 runs (3 to 12 atoms): 22 to 28 s each on 16 vCPUs (AMD EPYC, Intel Xeon).", "melt, quench and vibrations of the glass with PET-MAD, 6 runs (99 atoms): 1,820 to 2,513 s each on 4 vCPUs (AMD EPYC).", "r²SCAN relaxation of the glass in our DFT code, 6 runs (99 atoms): 142 to 941 s each on 16 vCPUs (AMD EPYC, Intel Xeon).", "levels of the glass in our DFT code, once with HSE06 and twice with dielectric-dependent PBE0, 6 runs (99 atoms): 174 to 318 s each on 16 vCPUs (AMD EPYC).", "melt and quench of the film with PET-MAD, 16 runs (134 atoms): 1,453 to 2,413 s each on 4 vCPUs (AMD EPYC, Intel Xeon).", "relaxation of the sheet on the film with PET-MAD and D3, 16 runs (170 atoms): 520 to 1,025 s each on 4 vCPUs (AMD EPYC).", "r²SCAN+rVV10 relaxation of the stack in our DFT code, 16 runs (170 atoms): 60 to 242 s each on 16 vCPUs (AMD EPYC, Intel Xeon)."]}